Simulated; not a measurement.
{"property": "capture of carriers at a defect's level", "host": "4H-SiC", "formula": "SiC", "space_group": "P6_3mc", "defect": "P on a site of Si next to an interstitial N", "symbol": "P_Si–N_i", "level": "(+2/+1)", "lies_on": "the quasi-cubic site of Si", "series": ["Capture at the levels of P_Si–N_i in 4H-SiC", "Capture at the (+2/+1) level of P_Si in 4H-SiC, alone and with a neighbouring defect", "Capture at the (+2/+1) level of N_i in 4H-SiC, alone and with a neighbouring defect"], "method": "Every value is calculated by DFT, and not measured, in our plane-wave PAW DFT code. Each is under its method's name: the screened hybrid HSE06; DD-r²SCAN, which is r²SCAN with a share of 1/ε∞ = 0.151 of unscreened exact exchange; the middle-range hybrid HISS; or plain r²SCAN, whose gap is too narrow. The cell has 160 sites, on r²SCAN's lattice, with a shifted 2×2×2 k-mesh and smooth cutoffs centred on 480 eV (HSE06 and HISS) and 510 eV (DD-r²SCAN and r²SCAN). Each charge's start came from a search of many sites, shapes and spins in r²SCAN and HSE06, on an earlier build. HSE06 relaxed those starts. To find two states that a downhill path joins, one charge's structure is then given the other charge and relaxed. Each method relaxed both states at those spins, and followed each along the line through the minima, with closed shells kept unpolarised. Lower electronic states were searched for at both minima's structures, and not at the other points. The points take a looser SCF tolerance than the default, which moved a test's energy by under 0.2 meV. Where the carrier leaves its orbital on the defect, the difference of the two curves is extended as a straight line. Levels have Kumagai and Oba's correction (Phys. Rev. B 89, 195205), and count from that method's own band edges. The ions beyond the cell are added, as a second vibration that a point charge displaces, to the relaxation energies, Huang–Rhys factors, light, barriers and cross-sections. Cross-sections follow Alkauskas, Yan and Van de Walle (Phys. Rev. B 90, 075202), on each method's anharmonic curves. All take HSE06's electron–phonon coupling with the bands within 26 meV of the edge, uncorrected for the cell's charge, and a point charge's Sommerfeld factor at HSE06's harmonic mean mass. That analysis is by our own code. There is no spin–orbit coupling, dispersion term, vibrational entropy or narrowing of the gap by vibrations.", "lab_check": {"result": "This kind missed most of the marks that were set before it was compared with measurements. Only its levels passed. The figures are HSE06's, mostly for Si, Ge and GaN, and no gate oxide or silicon nitride was checked.", "levels": "Passed in HSE06 and DD-r²SCAN, and missed in the other two. 55 of 57 were found, and missed by 0.13 eV on average (10% of the gap), and by up to 0.67. DD-r²SCAN's missed by 0.13, HISS's by 0.18 and r²SCAN's by 0.28. Differences within a host missed by 0.14 eV, which is 90% of their mean size, though those over 0.2 eV had the right sign in 93% of pairs. The only three in oxides (Ga₂O₃ and ZnO) were all about 0.4 eV too shallow (34 to 71% of their depth). HSE06's gaps of GaN and AlN are 8% too narrow, and the other hybrids' 5 to 16% too wide. Oxides' gaps may be further off.", "relaxation_energies": "Missed. 20 were too large by 0.17 eV on average (53% of the measured mean), as an offset and not a factor, and the other hybrids' were larger still. In GaN about 0.07 eV of that comes from how the measured ones are defined. Changes within a host were good to 28%, and those over 0.1 eV had the right sign in 96% of pairs. Ten phonon energies were 37% too low, largely as they leave out the ions beyond the cell.", "light": "Missed. All 16 energies were too low, by 0.45 eV on average (17%; DD-r²SCAN's missed by 12% and HISS's by 11%) and by up to 1.3 in ZnO, though changes over 0.2 eV within a host all had the right sign. Ten widths in GaN were within 11% on average, but their order was unreliable.", "cross_sections": "Missed badly. 30 of 44 got a value. The 16 that release under three times their relaxation energy were off by a median factor of 10, and by up to 10⁵. The other 14 were off by a median factor of about 6,000, and by up to 10¹⁰ or more, nearly all too low, as were all 7 at attractive centres.", "barriers": "Missed. The cross-sections' own had a value for only 11, which missed by 0.02 eV on average, or as much as their size. Of the 16 classical barriers on the curves, 8 were under 0.1 eV, and the rest were 0.12 to 2.3 eV. So a high barrier or a small cross-section here doesn't show that the real capture is slow."}, "known_error": "A random sample, of 69 levels of 25 defects, was repeated in HSE06 in a cell about twice as large, at one k-point. In gaps over 2 eV the levels moved by 0.3% of the gap on average, the relaxation energies by 1.5% of their mean and the barriers by 5% of theirs. In narrower gaps those were 1.3%, 7% and 27%, the last mostly in a few cases. Cross-sections typically moved under twofold, but at worst by over 10⁵ (in Ge). By the later, fuller set of those repeats, about one in nine distances between the minima, and one in seven Huang–Rhys factors, moved by 10% or more. Searching 26 crossings in all coordinates changed their barriers by about 20% of their mean, and lowered 5 by over 0.1 eV. In a small cell, VASP's HSE06 repeated 172 sums of the two relaxation energies to 0.3% of their mean in the wider gaps, and to 0.5% in the narrower. In one more it ended in another electronic state, and was 55% higher. A barrier that rests on an extended curve is rough. Searching 61 defects again, with three times the random moves, found a lower state at 7 of their 183 stable charges (4%).", "definitions": "Q is the mass-weighted distance along the straight line from the higher charge's minimum (x = 0) to the lower's (x = 1). A charge's relaxation energy is its energy at the other's structure above its own minimum. Its phonon energy is from the cell's curvature along Q about that minimum, and its Huang–Rhys factor counts the phonons in its relaxation. A barrier on the curves is the least classical energy at which the two states meet, with the carrier at its band's edge. Tunnelling or a crossing off the line can make a real activation energy far lower, and a repulsive centre's field adds to it. Marcus's is (released − λ)²/4λ, for the mean relaxation energy λ, where the two are within twofold. A capture is inverted if it releases more than the final charge's relaxation energy. Light's energies are vertical ones, between the level and that band's edge. They're given where they lie in the gap and both charges keep the carrier on the defect, and don't show that it glows. A width is at half height, for a Gaussian. It takes one vibration along the line for all those in the cell, and so is narrower than they would give wherever soft and stiff ones both take part. A cross-section is for direct capture by many phonons alone, into one final structure, and is the coefficient over √(3kT/m), with the density-of-states mass. It leaves out capture through excited or hydrogen-like states, other vibrations, Auger capture and light, so a real one can be far larger. The carrier is taken to be in its band, though many oxides trap holes by themselves. A host's atom between the sites, with an empty site beside it, has sometimes just swung aside by about 1 Å, with its bonds whole. A small v is a vacancy.", "notes_with_values_in_HSE06_unless_they_name_another_method": ["Some of these results are doubtful; see the notes after them."], "band_gap_eV": {"HSE06": 3.14, "DD-r²SCAN": 3.5, "HISS": 3.68, "r²SCAN": 2.61}, "level_above_valence_band_eV": {"HSE06": 0.21, "DD-r²SCAN": 0.24, "HISS": 0.32, "r²SCAN": -0.15}, "distance_between_the_minima_u½Å": {"HSE06": 0.79, "DD-r²SCAN": 0.75, "HISS": 0.77, "r²SCAN": 0.72}, "longest_move_of_an_atom_Å": {"HSE06": 0.07, "DD-r²SCAN": 0.07, "HISS": 0.07, "r²SCAN": 0.06}, "part_of_each_relaxation_energy_from_ions_beyond_the_cell_eV": 0.09, "states": [{"charge": 2, "net_spin_μB": 0, "structure_in_HSE06": "One N lies 0.70 Å from a 4-fold site of C, with 1 C at 1.29 Å and 2 Si at 1.76 to 1.80 Å. One P lies on a 4-fold site of Si, with 4 C at 1.78 to 1.80 Å. Those two atoms are 2.58 Å apart. Of the host's other atoms, these have drawn apart: Si–C from 1.90 to 2.57 Å and C–Si from 1.88 to 2.52 Å.", "relaxation_energy_eV": {"HSE06": 0.46, "DD-r²SCAN": 0.46, "HISS": 0.53, "r²SCAN": 0.39}, "phonon_energy_meV": {"HSE06": 71, "DD-r²SCAN": 75, "HISS": 79, "r²SCAN": 70}, "Huang_Rhys_factor": {"HSE06": 6.0, "DD-r²SCAN": 5.7, "HISS": 6.3, "r²SCAN": 5.0}}, {"charge": 1, "net_spin_μB": 1, "structure_in_HSE06": "One N lies 0.75 Å from a 4-fold site of C, with 1 C at 1.36 Å and 2 Si at 1.70 to 1.72 Å. One P lies on a 4-fold site of Si, with 4 C at 1.73 to 1.82 Å. Those two atoms are 2.61 Å apart. Of the host's other atoms, these have drawn apart: Si–C from 1.90 to 2.51 Å and C–Si from 1.88 to 2.52 Å.", "relaxation_energy_eV": {"HSE06": 0.52, "DD-r²SCAN": 0.52, "HISS": 0.58, "r²SCAN": 0.45}, "phonon_energy_meV": {"HSE06": 77, "DD-r²SCAN": 81, "HISS": 85, "r²SCAN": 77}, "Huang_Rhys_factor": {"HSE06": 6.3, "DD-r²SCAN": 6.0, "HISS": 6.6, "r²SCAN": 5.4}}], "electron_capture": {"reaction": "P_Si–N_i(+2) + e⁻ → P_Si–N_i(+1)", "centre": "attractive", "energy_released_eV": {"HSE06": 2.93, "DD-r²SCAN": 3.27, "HISS": 3.36, "r²SCAN": 2.75}, "barrier_rests_on_an_extended_curve_in": "HSE06, DD-r²SCAN and r²SCAN", "barrier_on_the_curves_eV": {"HSE06": "over 2.5", "DD-r²SCAN": "over 2.5", "HISS": "over 2.5", "r²SCAN": "over 2.5"}, "Marcus's_barrier_eV": {"HSE06": "over 2.5", "DD-r²SCAN": "over 2.5", "HISS": "over 2.5", "r²SCAN": "over 2.5"}, "emitted_light_eV": {"HSE06": 2.41, "DD-r²SCAN": 2.75, "HISS": 2.78, "r²SCAN": 2.3}, "its_width_at_0_K_eV": {"HSE06": 0.5, "DD-r²SCAN": 0.51, "HISS": 0.54, "r²SCAN": 0.47}, "doubts_on_the_cross_section": "In HSE06 the capture releases over three times its relaxation energy, where one vibration gives far too little, and other routes usually take over. An attractive centre often captures much faster through its hydrogen-like states.", "direct_multiphonon_cross_section_at_300_K_cm²": {"HSE06": "under 1e-24", "DD-r²SCAN": "under 1e-24", "HISS": "under 1e-24", "r²SCAN": "under 1e-24"}, "in_HSE06": {"coupling_eV_per_u½Å": 0.032, "coupling_taken_at": "P_Si–N_i(+1)", "Sommerfeld_factor_at_300_K": 19.0}}, "hole_capture": {"reaction": "P_Si–N_i(+1) + h⁺ → P_Si–N_i(+2)", "centre": "repulsive", "energy_released_eV": {"HSE06": 0.21, "DD-r²SCAN": 0.24, "HISS": 0.32, "r²SCAN": -0.15}, "barrier_on_the_curves_eV": {"HSE06": 0.04, "DD-r²SCAN": 0.03, "HISS": 0.02}, "Marcus's_barrier_eV": {"HSE06": 0.04, "DD-r²SCAN": 0.03, "HISS": 0.02, "r²SCAN": 0.19}, "absorbed_light_that_frees_the_carrier_eV": {"HSE06": 0.73, "DD-r²SCAN": 0.75, "HISS": 0.9, "r²SCAN": 0.3}, "direct_multiphonon_cross_section_at_300_K_cm²": {"HSE06": 2.6e-18, "DD-r²SCAN": 3e-18, "HISS": 3.9e-18, "r²SCAN": 2.3e-21}, "its_range_among_the_hybrids_in_decades": 0.2, "in_HSE06": {"coupling_eV_per_u½Å": 0.038, "coupling_taken_at": "P_Si–N_i(+2)", "Sommerfeld_factor_at_300_K": 0.0028, "coefficient_at_300_K_cm³_per_s": 2.4e-11, "cross_section_cm²": {"150 K": 4.5e-19, "450 K": 5.6e-18}, "its_activation_energy_near_300_K_eV": 0.06}}, "agreement_between_methods": {"the_level_lies": {"in the gap's lower half": "HSE06, DD-r²SCAN and HISS", "outside the gap": "r²SCAN"}, "the_lower_barrier_on_the_curves_is": {"the hole's": "HSE06, DD-r²SCAN, HISS and r²SCAN"}, "the_electron's_capture_is": {"inverted": "HSE06, DD-r²SCAN, HISS and r²SCAN"}, "the_hole's_capture_is": {"not inverted": "HSE06, DD-r²SCAN, HISS and r²SCAN"}, "range_of_λ_among_the_hybrids_as_percent_of_its_mean": 13}, "atoms_in_HSE06": {"orbital_that_takes_the_carrier": "By Löwdin's projections at x = 0.5 and one k-point, which can make like atoms differ, it has 60% on C1 (mostly p) and 10% on N1 (mostly p), and 4% on the half of the atoms that is furthest from the defect.", "bonds_and_near_distances_that_change_most_Å_from_+2_to_+1": ["Si2–N1 1.796 → 1.724", "C1–N1 1.294 → 1.357", "Si1–N1 1.759 → 1.700", "C1–P1 1.788 → 1.733", "C1–Si3 1.868 → 1.820", "Si4–C5 1.890 → 1.855"], "columns": "atom | place at x = 0, in Å from the defect's middle | move to x = 1, in Å | moments at x = 0 and 1, in μB | Bader charges likewise", "nearest_atoms": ["N1 | 0.81 0.82 -0.58 | 0.04 0.05 -0.03 | 0.00 0.11 | -1.94 -2.00", "P1 | -0.81 -0.82 0.58 | 0.05 0.02 0.00 | 0.00 0.06 | 2.64 2.69", "C1 | 0.83 -0.20 0.21 | 0.00 -0.04 -0.03 | 0.00 0.49 | -0.48 -0.99", "Si1 | 0.87 0.39 -2.29 | 0.02 0.02 0.04 | 0.00 0.04 | 2.93 2.95", "C2 | -0.70 -2.44 -0.13 | -0.01 0.00 0.01 | 0.00 0.03 | -2.61 -2.63", "C3 | -0.69 -0.67 2.36 | -0.02 -0.01 0.01 | 0.00 0.03 | -2.60 -2.64", "Si2 | 0.92 2.30 0.42 | -0.02 -0.03 -0.04 | 0.00 0.03 | 2.93 2.96", "C4 | -2.11 0.21 -0.12 | 0.00 0.00 0.01 | 0.00 0.00 | -2.57 -2.57", "Si3 | 2.56 -0.77 0.62 | -0.05 -0.02 -0.04 | 0.00 0.04 | 2.88 2.90", "C5 | 2.43 -2.44 -0.15 | 0.03 -0.04 0.01 | 0.00 0.02 | -2.82 -2.87", "Si4 | 3.99 -3.30 0.48 | 0.00 -0.01 0.00 | 0.00 0.01 | 2.87 2.88"]}, "curves_in_HSE06": {"columns": "x | Q in u½Å | the cell's energy in eV above its own minimum, of P_Si–N_i(+2) | of P_Si–N_i(+1). Brackets mark a point that the curve leaves out, as one charge's electrons are changing their state there or before it, and a dash one that wasn't obtained.", "points": ["-2.66 | -2.10 | 2.582 | (4.939)", "-1.93 | -1.53 | 1.392 | 3.392", "-1.26 | -1.00 | 0.598 | 2.092", "-0.61 | -0.48 | 0.140 | 1.093", "0.00 | 0.00 | 0.000 | 0.432", "0.25 | 0.20 | 0.024 | 0.245", "0.50 | 0.40 | 0.094 | 0.110", "0.75 | 0.59 | 0.211 | 0.028", "1.00 | 0.79 | 0.374 | 0.000", "1.56 | 1.24 | 0.901 | 0.144", "2.15 | 1.70 | 1.659 | 0.605", "2.74 | 2.17 | 2.608 | 1.404", "3.35 | 2.65 | 3.781 | 2.602"]}, "host_crystal": {"primitive_cell_Å": ["3.0779 0.0000 0.0000", "-1.5390 2.6655 0.0000", "0.0000 0.0000 10.0772"], "supercell_matrix": [[0, 4, 0], [2, -1, -1], [-5, -2, 0]], "nearest_image_Å": 12.3, "means_over_directions_in_r²SCAN": {"optical_permittivity": 6.64, "static_permittivity": 10.0, "mean_longitudinal_optical_phonon_meV": 121}, "masses_of_one_band_and_valley_in_HSE06": {"electron": {"density_of_states": 0.35, "harmonic_mean": 0.34}, "hole": {"density_of_states": 1.6, "harmonic_mean": 0.68}}}, "notes_on_the_results": {"notes_with_values_in_HSE06_unless_they_name_another_method": ["In the search for starts this pair at +2 lay above its separated parts at every Fermi level, so there it isn't bound, and would last only while they can't move.", "In r²SCAN the level lies outside the gap, so one of the two charges would give up its carrier to a band."]}, "run_times": ["HSE06 relaxation and search for lower electronic states in our DFT code, 3 runs (161 atoms): 27 to 43 s each on one H100.", "HSE06 in our DFT code: both charges' relaxations, the points of both curves, and the searches for lower electronic states (161 atoms): 228 s on one H100.", "HSE06 relaxation of the perfect supercell, and band edges in the primitive cell, in our DFT code (160 atoms): 14 s on one H200.", "HSE06 electron–phonon couplings with the band edges in our DFT code (161 atoms): 132 s on one H100.", "DD-r²SCAN in our DFT code: both charges' relaxations, the points of both curves, and the searches for lower electronic states (161 atoms): 305 s on one H100.", "DD-r²SCAN relaxation of the perfect supercell, and band edges in the primitive cell, in our DFT code (160 atoms): 15 s on one H200.", "HISS in our DFT code: both charges' relaxations, the points of both curves, and the searches for lower electronic states (161 atoms): 293 s on one H100.", "HISS relaxation of the perfect supercell, and band edges in the primitive cell, in our DFT code (160 atoms): 38 s on one H200.", "r²SCAN in our DFT code: both charges' relaxations, the points of both curves, and the searches for lower electronic states (161 atoms): 1,192 s on 32 vCPUs (Intel Xeon 6975P-C).", "r²SCAN relaxation of the perfect supercell, and band edges in the primitive cell, in our DFT code (160 atoms): 17 s on 32 vCPUs (AMD EPYC)."]}